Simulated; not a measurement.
{"material": "amorphous Zn₄₂Ge₃₀Si₂₀In₈ oxide", "nominal_atomic_percent": {"Ge": 11.81, "In": 3.15, "O": 60.63, "Si": 7.87, "Zn": 16.54}, "how_its_cells_were_made": "The learned potential PET-MAD-S 1.6 cooled 6 melts of about 102 atoms (starting temperature 3200 to 3900 K) at 71 to 87 K/ps, with its pressure corrected to DFT's, to 45% of their starting temperature, and then to 300 K in a few ps. VASP, in r²SCAN+rVV10 without spin, then relaxed each glass's atoms and volume at 0 K. Springs kept the hot anions from pairing. So fast a quench leaves more disorder than a real glass has, and the composition may really crystallise or unmix.", "cell": "Number 5 of 6. One cell's values scatter about the glass's.", "atoms_in_the_cell": {"Ge": 12, "In": 4, "O": 63, "Si": 8, "Zn": 17}, "structure": {"method": "A learned potential's quench, last relaxed in r²SCAN+rVV10 by our DFT code.", "cubic_cell_side_angstrom": 11.035, "positions_angstrom": {"Ge": [[1.35, 5.33, 5.01], [4.1, 1.4, 8.83], [9.35, 0.3, 5.94], [1.66, 0.68, 10.82], [9.44, 1.78, 3.21], [7.19, 3.8, 4.18], [4.77, 1.91, 0.53], [5.22, 2.59, 6.01], [9.02, 2.66, 9.18], [9.47, 6.77, 6.88], [2.36, 10.0, 4.51], [4.56, 6.19, 10.2]], "In": [[2.53, 5.71, 2.13], [8.73, 9.58, 3.09], [1.74, 0.12, 7.46], [2.97, 4.21, 7.99]], "O": [[0.43, 4.12, 5.91], [4.01, 7.81, 7.48], [1.62, 2.12, 2.8], [1.26, 4.32, 1.05], [5.41, 1.0, 10.05], [1.46, 8.82, 7.23], [3.51, 10.31, 3.26], [4.48, 5.92, 0.91], [9.76, 1.68, 4.94], [9.77, 8.09, 2.18], [3.53, 10.75, 8.56], [7.13, 10.01, 0.36], [10.92, 6.72, 10.4], [10.23, 9.17, 10.28], [2.66, 4.41, 4.2], [9.48, 0.32, 2.34], [5.05, 7.87, 10.02], [5.2, 0.56, 1.57], [5.65, 4.34, 3.59], [7.4, 3.21, 8.78], [9.65, 3.71, 10.44], [4.15, 3.08, 1.68], [3.85, 6.68, 3.39], [5.8, 6.59, 5.37], [8.83, 0.98, 9.63], [0.88, 0.39, 9.3], [9.38, 7.77, 8.31], [6.91, 2.98, 5.71], [3.17, 1.63, 10.57], [4.36, 4.05, 6.4], [10.8, 7.04, 5.83], [0.88, 4.41, 8.48], [9.51, 5.13, 7.48], [6.39, 10.04, 8.37], [7.24, 7.5, 3.36], [7.88, 2.64, 3.04], [4.62, 1.76, 4.59], [2.77, 2.09, 7.84], [10.28, 3.09, 2.29], [8.11, 5.24, 4.58], [8.35, 7.29, 10.74], [3.1, 5.69, 9.43], [2.21, 0.33, 5.52], [6.21, 3.13, 0.14], [3.16, 8.57, 5.27], [5.75, 10.1, 5.77], [0.54, 1.84, 0.43], [2.31, 6.22, 6.29], [5.1, 8.9, 1.5], [4.71, 3.21, 9.02], [1.85, 7.7, 1.55], [6.03, 5.34, 9.66], [7.83, 0.55, 6.76], [0.79, 9.36, 4.1], [7.6, 5.15, 1.64], [10.54, 10.8, 7.12], [5.4, 1.26, 7.26], [8.1, 7.4, 6.0], [1.94, 10.17, 0.52], [10.06, 2.67, 7.76], [6.76, 10.31, 3.03], [0.77, 5.99, 3.52], [9.24, 9.82, 5.08]], "Si": [[6.06, 10.22, 1.56], [6.38, 10.92, 7.02], [10.76, 4.1, 7.37], [7.31, 6.66, 4.79], [9.7, 7.66, 9.9], [6.14, 3.73, 9.63], [0.8, 2.85, 1.68], [2.6, 7.83, 6.66]], "Zn": [[5.69, 4.49, 1.63], [0.39, 4.86, 10.34], [4.52, 9.18, 8.75], [5.14, 8.28, 5.89], [3.16, 9.17, 1.7], [0.72, 8.56, 0.27], [0.44, 7.8, 3.04], [7.13, 0.18, 9.86], [10.95, 8.99, 5.88], [6.79, 8.25, 10.55], [5.39, 7.32, 2.6], [4.36, 5.35, 4.77], [10.15, 10.69, 9.11], [3.3, 2.62, 3.46], [8.53, 6.75, 1.72], [8.79, 3.86, 1.11], [5.19, 11.03, 4.06]]}}, "density": {"method": "The volume that VASP's r²SCAN+rVV10 gave after the learned potential's quench.", "known_error": "It was 4% from the measured density (root mean square) in 45 oxide glasses and dense films.", "g_per_cm3": 4.54}, "thermal_conductivity": {"method": "Calculated by the harmonic theory of Allen and Feldman, in r²SCAN+rVV10 without spin, by our plane-wave PAW DFT code. That relaxed the cell's atoms again at its volume, to 0.003 eV/Å, and found its force constants by perturbation theory, at 500 eV and Γ. They were interpolated to 4×4×4 wavevectors, with the long-ranged forces of the Born charges. A mode's diffusivity sums its couplings to the others by the heat flux, and we gave that sum's delta function a Gaussian's standard deviation of 1.1 meV, which is four spacings of the lower half of the modes. The modes have Bose–Einstein statistics, and the structure is frozen at every temperature. Anharmonicity, the long free paths of sound waves, any electrons' heat and a film's interfaces are left out.", "known_error": "It usually reads low, and it failed its check on films. For about 55 bulk oxide glasses at room temperature, it gave a median 0.8 of the measured value, and 0.65 to 1.1 for eight in ten. About a quarter of those were measured as diffusivities, which we multiplied by our own heat capacities. For 19 oxide and nitride films the median was 0.8 too, but that range was 0.5 to 1.6, and it predicted the changes between one laboratory's films no better than assuming none. In–Zn and In–Ga–Zn oxides read 0.45 to 0.75, and no oxide of Hf or Zr could be checked. Other temperatures are nearly unchecked, and the cold values can be much lower still, as Si₃N₄'s was at 100 K.", "at_300_k_w_per_m_k": 0.608, "along_x_y_and_z_at_300_k_w_per_m_k": [0.621, 0.599, 0.605], "by_temperature_w_per_m_k": {"100 K": 0.38, "150 K": 0.478, "200 K": 0.539, "250 K": 0.579, "300 K": 0.608, "400 K": 0.645, "500 K": 0.667, "600 K": 0.68}}, "dielectric_response": {"method": "Perturbation theory in r²SCAN+rVV10 by our DFT code, on a shifted 2×2×2 mesh, with the ions' part from the harmonic modes at Γ. One soft mode can dominate that part in a cell.", "known_error": "These weren't themselves checked against measurements. In 356 oxide cells both constants were a median 2% above those of a method in VASP, whose static constant erred by about 25% against measured oxides. That one was 1.6 to 1.8 times too high for five of nine films with much La or Zr, and only 0.4 to 0.6 of the four highest measured constants, those of Nb₂O₅, SrTa₂O₆, LaLuO₃ and a bismuth borate.", "electronic_dielectric_constant": 3.21, "static_dielectric_constant": 8.94, "mean_born_charges_e": {"Ge": 3.37, "In": 3.22, "O": -1.81, "Si": 3.16, "Zn": 2.09}}, "run_times": ["r²SCAN+rVV10 relaxation, perturbation theory with a field and Allen–Feldman sums in our DFT code (104 atoms): 679 s on 16 vCPUs (AMD EPYC)."]}